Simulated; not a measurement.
{"series": "Loss of vinyl from M(vinyl)2 as a radical, in the gas", "what_changes": "the central atom, M", "about": "These values are gathered from the members' own records, and the series may have further members that aren't given here. A pair of members is compared in the methods that have both. The methods disagree on it if two put it in opposite orders, each by more than any stated margin, and it's otherwise too close to tell if one is within that margin. Signs are counted likewise. A percentage is null where the mean size is within the margin. Agreement between methods doesn't show that they're right.", "quantities": [{"quantity": "the reaction's enthalpy at 298 K, in kJ/mol", "methods_and_checks": ["Single points, in Gaussian bases, on PBE0-D3(BJ) structures, with shared vibrational and spin–orbit terms. CCSD(T) is in a triple-zeta basis, with MP2's correction to quadruple zeta. A member may never have been made. The check that follows covers only the members that are marked as within it. On 36 measured main-group bond enthalpies (nearly all to H, halogens or alkyls, and none of them to Ga or In), ωB97M-V is off by a mean of 10 kJ/mol (3.1%), and passes the marks that were set beforehand."], "members": [{"member": "Mg(vinyl)2", "ωB97M-V": 306.3, "PBE0-D3(BJ)": 280.5, "r²SCAN-D4": 269.3, "ωB97M(2)": 297.9, "CCSD(T)": 301.1}, {"member": "Zn(vinyl)2", "ωB97M-V": 343.1, "PBE0-D3(BJ)": 328.3, "r²SCAN-D4": 318.6, "ωB97M(2)": 349.9, "CCSD(T)": 354.8}, {"member": "Se(vinyl)2", "ωB97M-V": 297.0, "PBE0-D3(BJ)": 297.6, "r²SCAN-D4": 282.2, "ωB97M(2)": 307.0, "CCSD(T)": 301.1}, {"member": "Te(vinyl)2", "ωB97M-V": 252.6, "PBE0-D3(BJ)": 254.2, "r²SCAN-D4": 239.0, "ωB97M(2)": 262.9, "CCSD(T)": 258.6}], "agreement": {"margin": 4.0, "all methods": {"on_each_member's_sign": {"agree": 4, "disagree": 0}, "on_each_pair's_order": {"agree": 5, "disagree": 1}}, "PBE0-D3(BJ) against ωB97M-V": {"on_each_member's_sign": {"agree": 4, "disagree": 0}, "on_each_pair's_order": {"agree": 5, "disagree": 1}, "mean_difference": -9.6, "mean_absolute_difference_as_percent_of_the_mean_size": 3.6, "mean_absolute_difference_in_changes_between_members_as_percent_of_their_mean_size": 34.8}, "r²SCAN-D4 against ωB97M-V": {"on_each_member's_sign": {"agree": 4, "disagree": 0}, "on_each_pair's_order": {"agree": 5, "disagree": 1}, "mean_difference": -22.5, "mean_absolute_difference_as_percent_of_the_mean_size": 7.5, "mean_absolute_difference_in_changes_between_members_as_percent_of_their_mean_size": 28.5}, "ωB97M(2) against ωB97M-V": {"on_each_member's_sign": {"agree": 4, "disagree": 0}, "on_each_pair's_order": {"agree": 5, "disagree": 1}, "mean_difference": 4.67, "mean_absolute_difference_as_percent_of_the_mean_size": 3.0, "mean_absolute_difference_in_changes_between_members_as_percent_of_their_mean_size": 21.1}, "CCSD(T) against ωB97M-V": {"on_each_member's_sign": {"agree": 4, "disagree": 0}, "on_each_pair's_order": {"agree": 5, "disagree": 0, "too_close_to_tell": 1}, "mean_difference": 4.15, "mean_absolute_difference_as_percent_of_the_mean_size": 2.3, "mean_absolute_difference_in_changes_between_members_as_percent_of_their_mean_size": 18.7}}}, {"quantity": "the length of the bond that breaks, in Å", "methods_and_checks": ["Relaxed in PBE0-D3(BJ), in the DFT code. On 33 measured gas-phase bond lengths, PBE0-D3(BJ) is off by a mean of 0.009 Å (0.5%), and passes the marks that were set beforehand."], "members": [{"member": "Mg(vinyl)2", "PBE0-D3(BJ)": 2.072}, {"member": "Zn(vinyl)2", "PBE0-D3(BJ)": 1.91}, {"member": "Se(vinyl)2", "PBE0-D3(BJ)": 1.889}, {"member": "Te(vinyl)2", "PBE0-D3(BJ)": 2.09}]}]}